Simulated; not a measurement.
{"formula": "C4H6N8S2", "space_group": "P2_1/c", "property": "point defect", "of": {"defect": "H vacancy", "site_is_one_of": [["H", "4e", 0.2846, 0.6222, 0.1014], ["H", "4e", 0.3669, 0.0138, 0.1939], ["H", "4e", 0.3371, 0.4939, 0.1867], ["H", "4e", 0.4703, 0.5238, 0.6048], ["H", "4e", 0.4708, 0.6869, 0.1872], ["H", "4e", 0.4957, 0.671, 0.3499]]}, "method": {"name": "r²SCAN+rVV10 supercell at one k-point, searched from several starting structures in PBEsol, corrected for its size, and set against HSE06's band edges", "program": "VASP 6.6.1, with our DFT code for the band edges and the permittivity, and pydefect 0.10.1 for the correction"}, "notes": ["The remaining notes are on the crystal's structure and ground state.", "In a crystal of molecules, the gap in r²SCAN+rVV10 was typically 35 to 45% narrower than by G₀W₀ in our tests."], "caution": "Some of these results are doubtful; see the notes after them.", "structure": {"cell": {"a": 6.236, "b": 8.211, "c": 17.214, "beta": 99.94}, "sites": [["C", "4e", 0.07, 0.1833, 0.3277], ["C", "4e", 0.1444, 0.2085, 0.0291], ["C", "4e", 0.3225, 0.6194, 0.1656], ["C", "4e", 0.3964, 0.066, 0.1387], ["H", "4e", 0.2846, 0.6222, 0.1014], ["H", "4e", 0.3669, 0.0138, 0.1939], ["H", "4e", 0.3371, 0.4939, 0.1867], ["H", "4e", 0.4703, 0.5238, 0.6048], ["H", "4e", 0.4708, 0.6869, 0.1872], ["H", "4e", 0.4957, 0.671, 0.3499], ["N", "4e", 0.0027, 0.5654, 0.3876], ["N", "4e", 0.0097, 0.1541, 0.7306], ["N", "4e", 0.0691, 0.7152, 0.494], ["N", "4e", 0.146, 0.699, 0.1955], ["N", "4e", 0.1536, 0.6257, 0.4405], ["N", "4e", 0.1696, 0.225, 0.7815], ["N", "4e", 0.1806, 0.6995, 0.7569], ["N", "4e", 0.188, 0.117, 0.0947], ["S", "4e", 0.1821, 0.0514, 0.4037], ["S", "4e", 0.3509, 0.2102, 0.4842]], "relaxed_in": "r²SCAN+rVV10", "starting_structure": "a measured one from the Crystallography Open Database"}, "values": {"stable_charges": null, "transition_levels": null, "formation_energy_with_fermi_level_at_valence_band_top_eV": null, "formation_energy_with_fermi_level_in_mid_gap_eV": null}, "ground_state": {"method": "r²SCAN+rVV10", "program": "our DFT code", "energy_above_hull_meV_per_atom": 337, "magnetic_order": "none"}, "notes_on_the_results": {"notes": ["Charges from +3 to −1 were calculated, in a supercell of 160 atoms whose images lie 10.3 Å apart. There, at one mean-value k-point, away from Γ, VASP relaxed seven defect structures with PBEsol, and then, with r²SCAN+rVV10, the best at each charge that the defect held. A relaxation stops, often at its first step in the second functional, once it is predicted to gain under 4 meV more in the first or 8 meV in the second, and that gain is counted. One that runs out of steps may have up to 50 meV left. The size correction (after Kumagai and Oba) uses a static permittivity of 3.2 to 4.1 by axis. Of the six sites that H has, only three were calculated.", "The band edges are HSE06's, by our DFT code, 4.6 eV apart. Aligned by the mean electrostatic potential, HSE06's valence-band top lies 0.47 eV below r²SCAN+rVV10's, and its conduction-band bottom 0.47 eV above r²SCAN+rVV10's, whose gap is 3.62 eV with the supercell's settings. Unless it is said below, a deep level stays put while those edges move, so its depth changes by that edge's shift.", "The defect's levels aren't settled, since at a charge of +3 a run didn't finish or didn't settle, and at a charge of +1 the whole cell rearranged.", "The study goes on without counting those runs of the defect, so none of the numbers below is settled. That leaves no calculated state at a charge of +3 and +1, though one there may be stable. It may lie far lower, so any formation energy below may be far too high, and any charge beyond those that were calculated is a guess. As the Fermi level rises through the gap, the defect's charge goes from 0 to −1. (0/−1) lies 3.54 eV above the valence-band top and 1.02 eV below the conduction-band bottom.", "At a charge of 0, with one unpaired electron and 57% of the atoms' spin on one C, one H atom nearby moves 1.4 Å, into the empty site (so that the vacancy is then on that atom's site), and then has 1 C at 1.08 Å. At a charge of −1, one H atom nearby moves 1.4 Å, to lie between two empty sites, and then has 1 C at 1.08 Å.", "Formation energy, not settled: 1.39 eV with the Fermi level in mid-gap (1.39 eV at the valence-band top and 0.37 eV at the conduction-band bottom), with a chemical potential, counted from the element at 0 K, of −0.58 eV for H, in equilibrium with elemental C and solid C₃H₆N₆. By these energies the crystal can't form from H₂ and N₂ at 1000 K and 1 bar (−0.71 eV for H and −1.03 eV for N), so, of the growths that its competing phases allow, the one that needs the least of those gases is taken, whether or not it is the best. These energies put the crystal 329 meV per atom above its competing phases of other formulas, so it is taken as level with them, which narrows the chemical potentials' range or fixes them.", "At a charge of −1 the defect can capture a hole from the valence-band top, which frees 3.54 eV. Its luminescence isn't settled, since its levels aren't, so these numbers are only for information. The atoms then move, by 3.7 amu^½ Å in mass-weighted distance, and give 0.71 eV to phonons, so the emission peaks at 2.83 eV. Of that relaxation, 0.10 eV is the correction for the cell's size, mostly for the ions' polarisation beyond it. The motion and its forces are only those within the cell. By the forces that set off that motion, the phonons' mean energy is 71 meV, and so the Huang–Rhys factor is 10.0. That makes the band 0.53 eV wide at half its height in the cold, and 0.56 eV at 300 K. The two states' parabolas cross 2.8 eV up, which is the classical barrier to capture without light. Any error in HSE06's gap passes into these energies.", "At a charge of +3 and +1 at least one starting structure didn't settle, or rearranged the whole cell, and is left out. It didn't settle on every site, so a lower one may have been missed.", "These further numbers aren't settled. A state at a charge of +1 isn't counted, since the whole cell rearranged. If it is counted, then by r²SCAN+rVV10's own states, at +1, 0 and −1, (+1/0) lies 2.08 eV above the valence-band top.", "At a charge of 0 the vacancy has moved from the site that is named to a neighbouring one, which may be of another kind. Only the nearest neighbours are listed, so longer bonds may be left out.", "The remaining notes are on the crystal's structure and ground state.", "Its volume ends 7% smaller and its cell's c ends 7% shorter than in the measured structure from which it began. The calculation leaves out thermal and zero-point expansion."], "on_the_method": {"known_error": "This sort of defect wasn't checked systematically, but donors' levels deeper than 0.1 eV were 0.4 eV from measured ones on average, and anion vacancies' 0.6 eV; formation energies were 0.5 eV off for Schottky and Frenkel pairs, nearly all in halides, and a like calculation of neutral oxygen vacancies was 0.8 eV off."}}, "run_times": {"this_property": ["Our DFT code, r²SCAN single point, 2 runs (80 atoms): 14 s (12 k-points) and 18 s (48 k-points) on 16 vCPUs (Intel Xeon).", "Our DFT code, r²SCAN single point with band energies, 3 runs (80 atoms): from 14 s (12 k-points, bands at 13 k-points) to 39 s (12 k-points, bands at 57 k-points) on 16 vCPUs (Intel Xeon), summing to 77 s.", "Our DFT code, HSE06 single point with band energies (80 atoms, 9 k-points, bands at 1 k-point): 3.0 min on 32 vCPUs (Intel Xeon).", "Our DFT code, r²SCAN DFPT Γ-point phonons, permittivity and Born charges with their ground state (80 atoms, 12 k-points, further k-points of its own for the field's response): 11 min on 16 vCPUs (Intel Xeon).", "pydefect, finite-size charge corrections, 7 runs: 3 to 4 s each on 4 vCPUs, summing to 25 s.", "Its runs, timed or not, include those on the perfect crystal, and any on an element, but not those behind its hull of competing phases."]}}